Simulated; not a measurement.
{"material": "amorphous Ge₁₀P₅Se₇₈Te₇", "family": "infrared chalcogenide glasses", "design": {"base": "Se", "second": "Ge", "second_percent": 10, "third": "Te", "third_percent": 7, "fourth": "P", "fourth_percent": 5}, "nominal_atomic_percent": {"Ge": 10.0, "P": 5.0, "Se": 78.0, "Te": 7.0}, "method": "One cell of this glass, which learned potentials quenched from the melt and DFT then relaxed. One cell's values scatter about the glass's. The melts were cooled under a load, which was chosen to bring six trial glasses near their measured densities. So fast a quench leaves more disorder than a real glass has, and the composition may really crystallise or unmix. VASP then calculated the cells in r²SCAN+rVV10 at one k-point, without spin. A learned potential proposes how the ions follow a strain or a field, and directions in which it slides are pinned. That can leave one cell's modulus a fifth too high. The moduli are Voigt's averages, an upper bound. Neighbours are counted within 0.4 Å of the sum of their covalent radii but not across four-membered rings, and their means are over the atoms. The mean bond length averages each kind of bond's median. The formation energy is from the elements' crystals and molecules, with no correction. The electrons' responses are plain r²SCAN's. The spectrum is of independent electrons on a finer mesh, with the empty bands raised by HSE06's shift. Tauc's line is fitted where α is 100,000 to 400,000 per cm. The index is at 1550 nm, from that spectrum alone. The index leaves out the defects' absorption, below the Tauc gap or under 0.25 eV in r²SCAN. A nearly gapless cell's index can be a fifth from the others'.", "check_against_measurements": {"summary": "Against measurements on chalcogenide films and glasses, this method's mean error, and its root-mean-square error in a change, were: density 3% low and 4% (32 cases, and 1 with no value); Young's modulus 14% low and 20% (32 cases); index 7% high and 11% (18 cases); dielectric constant κ 4% high and 24% (8 cases, and 2 with no value); Tauc gap 22% low and 29% (27 cases). Over amorphous materials of all sorts, they were 1% high and 2% for 50 bond lengths, and 1% high and 13% for 53 coordination numbers. Between like materials the Tauc gap did no better than predicting no change. There were too few cases to judge dielectric constant κ. No formation energy or thermal conductivity was compared.", "properties": {"density": {"bar": "met", "least_change_taken_as_resolved": "10%"}, "Young's modulus": {"bar": "missed, with an error in a change of 20%, against a bar of 13% and 44% for predicting no change", "least_change_taken_as_resolved": "22%"}, "refractive index": {"bar": "missed, with an error in a change of 11%, against a bar of 3.5% and 22% for predicting no change", "least_change_taken_as_resolved": "13%"}, "mean bond length": {"bar": "missed, with an error in a change of 2.7% among films, against a bar of 2% and 22% for predicting no change", "least_change_taken_as_resolved": "4%"}, "mean coordination number": {"bar": "missed, with an error in a change of 13% (15% among films), against a bar of 10% and 69% for predicting no change", "least_change_taken_as_resolved": "17%"}}, "failed": {"Tauc gap, between like materials": "an error in a change of 29%, against a bar of 9% and 24% for predicting no change"}}, "atoms_in_the_cell": {"Ge": 10, "P": 6, "Se": 79, "Te": 7}, "density_g_per_cm3": 4.332, "youngs_modulus_gpa": 16.551, "mean_coordination": 2.294, "mean_bond_length_angstrom": 2.388, "formation_energy_ev_per_atom": -0.018, "static_dielectric_constant": 11.406, "refractive_index": 2.76, "tauc_gap_ev": 1.506, "bulk_modulus_gpa": 12.559, "shear_modulus_gpa": 6.463, "electronic_dielectric_constant": 8.419, "hse06_gap_between_levels_at_gamma_ev": 0.872, "failures": [], "structure_from_the_learned_potential": {"cubic_cell_side_angstrom": 14.601, "positions_angstrom": {"Ge": [[0.479, 1.115, 0.572], [2.641, 14.049, 8.452], [6.431, 4.25, 3.118], [3.335, 4.162, 4.988], [3.802, 13.401, 11.27], [11.368, 10.012, 3.749], [12.951, 7.508, 5.786], [0.107, 4.044, 14.261], [1.27, 1.496, 5.996], [8.082, 2.862, 10.185]], "P": [[14.395, 9.878, 2.161], [6.474, 8.83, 5.398], [4.165, 11.547, 14.218], [8.506, 14.44, 3.128], [1.276, 6.203, 7.094], [4.287, 11.084, 3.597]], "Se": [[0.109, 5.701, 8.946], [11.902, 8.378, 9.281], [9.33, 5.124, 12.492], [6.223, 7.979, 9.018], [8.918, 0.948, 6.164], [11.759, 7.625, 3.74], [12.717, 13.475, 12.754], [4.499, 8.945, 10.337], [9.994, 8.332, 12.659], [5.541, 3.264, 5.09], [11.479, 6.832, 7.586], [4.496, 12.724, 9.092], [2.057, 0.287, 10.633], [10.991, 12.339, 8.533], [7.204, 2.736, 1.443], [0.645, 10.397, 0.151], [0.822, 11.519, 3.425], [7.511, 7.266, 0.405], [12.406, 11.023, 1.887], [0.608, 13.064, 7.665], [5.472, 10.218, 6.879], [8.704, 2.851, 12.491], [11.9, 0.928, 2.676], [4.493, 9.605, 0.389], [13.241, 14.229, 10.513], [5.279, 12.078, 5.377], [7.874, 11.002, 10.351], [5.291, 14.432, 12.817], [0.458, 5.3, 12.366], [6.215, 14.255, 3.312], [9.822, 4.011, 8.968], [3.424, 0.994, 6.881], [8.864, 9.125, 14.547], [12.327, 8.251, 13.338], [8.703, 8.742, 5.513], [3.465, 6.275, 3.883], [8.108, 8.679, 10.29], [6.174, 12.366, 13.591], [1.706, 2.721, 4.014], [1.407, 13.842, 14.027], [5.988, 6.705, 5.947], [9.056, 13.408, 5.08], [5.702, 9.287, 3.293], [2.404, 10.1, 4.413], [8.752, 11.875, 8.316], [11.892, 3.234, 3.004], [8.082, 6.576, 7.029], [4.615, 5.398, 2.029], [8.374, 5.517, 3.669], [5.298, 4.519, 13.204], [12.046, 10.769, 5.906], [2.778, 4.507, 7.288], [7.724, 0.569, 9.647], [5.591, 1.042, 1.478], [2.23, 8.085, 7.097], [13.765, 5.43, 1.368], [9.074, 10.483, 3.595], [0.421, 13.927, 5.482], [2.935, 11.421, 12.332], [13.374, 2.099, 13.859], [6.974, 0.921, 7.457], [3.071, 13.08, 0.977], [4.01, 6.496, 13.273], [14.171, 0.313, 2.684], [6.197, 4.23, 9.604], [2.014, 2.946, 0.671], [13.071, 9.902, 11.844], [1.077, 6.773, 1.298], [4.502, 2.685, 9.836], [14.435, 2.553, 7.586], [12.363, 1.862, 6.704], [11.61, 3.345, 10.304], [11.203, 14.54, 9.543], [14.565, 5.793, 5.292], [14.042, 9.54, 6.284], [9.272, 12.936, 1.602], [11.686, 5.032, 11.962], [8.98, 13.74, 12.665], [9.79, 0.058, 0.013]], "Te": [[9.169, 5.501, 1.229], [3.198, 6.84, 10.88], [10.888, 11.824, 12.331], [11.137, 3.679, 5.453], [3.68, 2.771, 12.37], [0.749, 7.967, 13.663], [14.381, 8.038, 10.041]]}}, "structure_relaxed_by_dft": {"cubic_cell_side_angstrom": 14.555, "positions_angstrom": {"Ge": [[0.489, 1.144, 0.587], [2.686, 13.978, 8.449], [6.438, 4.267, 3.109], [3.313, 4.123, 4.956], [3.822, 13.35, 11.287], [11.295, 9.976, 3.799], [12.938, 7.455, 5.77], [0.224, 4.096, 14.35], [1.278, 1.447, 6.014], [8.073, 2.81, 10.103]], "P": [[14.224, 9.886, 2.026], [6.44, 8.746, 5.4], [3.91, 11.41, 14.196], [8.432, 14.363, 3.219], [1.293, 6.18, 7.074], [4.324, 11.043, 3.523]], "Se": [[0.178, 5.744, 9.0], [11.906, 8.364, 9.197], [9.383, 5.034, 12.419], [6.203, 7.867, 9.044], [8.931, 0.946, 6.207], [11.747, 7.612, 3.713], [12.429, 13.615, 12.8], [4.546, 9.034, 10.349], [10.381, 8.272, 12.412], [5.544, 3.275, 5.088], [11.513, 6.724, 7.593], [4.579, 12.685, 9.124], [2.083, 0.278, 10.622], [10.717, 12.371, 8.394], [7.13, 2.681, 1.452], [0.29, 10.454, 14.483], [0.763, 11.406, 3.353], [7.747, 7.282, 0.202], [12.281, 11.104, 1.957], [0.631, 12.997, 7.715], [5.36, 10.117, 6.856], [8.712, 2.788, 12.418], [11.884, 0.914, 2.562], [4.047, 9.456, 0.443], [13.135, 14.029, 10.521], [5.267, 11.972, 5.381], [7.755, 10.837, 10.498], [5.219, 14.29, 12.974], [0.593, 5.266, 12.374], [6.16, 14.312, 3.576], [9.801, 3.922, 8.832], [3.454, 0.966, 6.868], [9.235, 9.039, 14.349], [12.534, 9.148, 13.265], [8.684, 8.674, 5.578], [3.38, 6.225, 3.832], [8.105, 8.54, 10.314], [5.984, 12.138, 13.731], [1.718, 2.612, 3.992], [1.363, 13.879, 13.887], [5.946, 6.621, 5.926], [9.116, 13.366, 5.152], [5.723, 9.211, 3.296], [2.424, 10.026, 4.296], [8.462, 11.848, 8.454], [11.855, 3.223, 2.845], [8.016, 6.496, 7.084], [4.616, 5.375, 2.006], [8.4, 5.542, 3.614], [5.49, 4.496, 13.068], [12.017, 10.722, 5.934], [2.775, 4.477, 7.271], [7.724, 0.501, 9.644], [5.475, 1.052, 1.691], [2.247, 8.053, 6.981], [13.892, 5.588, 1.441], [8.983, 10.364, 3.63], [0.439, 13.82, 5.513], [2.784, 11.396, 12.242], [13.357, 2.227, 13.873], [6.955, 0.845, 7.447], [2.878, 13.004, 0.962], [4.226, 6.472, 13.347], [14.138, 0.273, 2.673], [6.187, 4.193, 9.543], [2.092, 2.924, 0.76], [13.191, 10.331, 11.387], [1.182, 6.989, 1.132], [4.493, 2.648, 9.797], [14.402, 2.564, 7.566], [12.357, 1.857, 6.62], [11.604, 3.221, 10.145], [11.159, 14.508, 9.443], [14.521, 5.71, 5.294], [14.038, 9.489, 6.244], [9.046, 12.801, 1.683], [11.703, 4.885, 11.829], [8.667, 13.648, 12.703], [9.462, 0.029, 0.103]], "Te": [[9.177, 5.389, 1.178], [3.228, 7.007, 11.059], [10.624, 11.944, 12.314], [11.148, 3.64, 5.312], [3.852, 2.713, 12.383], [0.723, 7.89, 13.294], [14.418, 8.159, 9.929]]}}, "run_times": ["melt and quench on a learned NEP in LAMMPS, and an anneal on PET-MAD-S 1.6, 6 runs (97 to 102 atoms): 702 to 961 s each on 4 vCPUs (AMD EPYC, Intel Xeon).", "r²SCAN+rVV10 relaxation in VASP, 6 runs (97 to 102 atoms): 919 to 2,046 s each on 16 vCPUs (AMD EPYC, Intel Xeon).", "r²SCAN response to a field in VASP, 4 runs (97 to 102 atoms): 1,541 to 2,308 s each on 16 vCPUs (AMD EPYC, Intel Xeon).", "r²SCAN+rVV10 force constants in VASP, 4 runs (97 to 102 atoms): 533 to 855 s each on 16 vCPUs (AMD EPYC, Intel Xeon).", "r²SCAN+rVV10 elastic constants in VASP, 6 runs (97 to 102 atoms): 660 to 1,743 s each on 16 vCPUs (AMD EPYC, Intel Xeon).", "HSE06 levels in VASP, 4 runs (97 to 102 atoms): 134 to 213 s each on 16 vCPUs (AMD EPYC, Intel Xeon).", "r²SCAN optical spectrum in VASP, 4 runs (97 to 102 atoms): 470 to 719 s each on 16 vCPUs (AMD EPYC, Intel Xeon)."]}